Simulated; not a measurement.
{"formula": "LiGeSe2", "space_group": "P-1", "property": "Bader charges", "method": {"name": "r²SCAN, with Bader's analysis of the density", "program": "our DFT code", "known_error": "In our tests on over 100 crystals, our DFT code's and VASP's mean charges of an element differed by 0.01 e in the median, and by about 0.3 e at most, in perchlorates, where our DFT code's match a calculation with all the electrons."}, "notes": ["Sites are numbered by element in the order of the structure's list, and are given only where an element's atoms differ by 0.05 e or more.", "A Bader charge is not an oxidation state: in a salt it's usually smaller, and in an alloy it also counts how the atoms share the space.", "Our own script averages the atoms' charges, and gives any maximum of the density on a bond between two like atoms of a non-metal or metalloid to those atoms.", "The remaining notes are on the crystal's structure and ground state.", "The gap in r²SCAN is typically 20 to 30% too narrow, by our tests."], "structure": {"cell": {"a": 6.873, "b": 8.739, "c": 10.722, "alpha": 74.21, "beta": 76.09, "gamma": 68.93}, "sites": [["Li", "1a", 0, 0, 0], ["Li", "1f", 0.5, 0, 0.5], ["Li", "2i", 0.0093, 0.3525, 0.6913], ["Li", "2i", 0.4697, 0.3136, 0.176], ["Ge", "2i", 0.0405, 0.0275, 0.2948], ["Ge", "2i", 0.0521, 0.742, 0.5962], ["Ge", "2i", 0.0674, 0.616, 0.947], ["Se", "2i", 0.231, 0.3289, 0.4197], ["Se", "2i", 0.2391, 0.1417, 0.0957], ["Se", "2i", 0.2438, 0.0181, 0.7482], ["Se", "2i", 0.2605, 0.6643, 0.0712], ["Se", "2i", 0.2735, 0.5305, 0.7441], ["Se", "2i", 0.2945, 0.7849, 0.3965]], "relaxed_in": "r²SCAN", "starting_structure": "a measured one from the Crystallography Open Database"}, "values": {"mean_charges_e": {"Li": 0.91, "Ge": 0.77, "Se": -0.84}, "charges_of_unlike_sites_e": {"Se1": -1.0, "Se2": -0.7, "Se3": -1.0, "Se4": -0.99, "Se5": -0.69, "Se6": -0.64}, "mean_basin_volumes_Å3": {"Li": 4.2, "Ge": 16.4, "Se": 37.1}}, "ground_state": {"method": "r²SCAN", "program": "our DFT code", "energy_above_hull_meV_per_atom": 0, "magnetic_order": "none"}, "run_times": {"this_property": ["Our DFT code, r²SCAN single point with Bader charges (24 atoms, 90 k-points): 33 s on 16 vCPUs (AMD EPYC)."]}}